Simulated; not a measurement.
{"film": "Ir", "face": "Ir(211)", "precursor": "IrF6", "co_reactants": ["NH3"], "about": "A calculated cycle of thermal atomic layer deposition (ALD), in growth on one face of the film itself, so it says nothing of nucleation on another material. Its values are calculated, and use a measurement only where they say so. The precursor and the process may never have been tried, and volatility wasn't calculated. * marks an adsorbed species, (g) a gas and (s) a solid. Formulas show which atoms are joined, and no multiple bonds.", "caveat": "In rev-vdW-DF2's tests of this slab with Cl, CO and an adatom, a finer k-mesh than the energies' moved an energy of adsorption by up to 0.008 eV (0.4%), a wider cell (where the site was the same) by 0.009 eV (0.5%), and more held layers by 0.02 eV (1.2%), where the percentages are of those energies' mean size.", "series": ["Thermal ALD on Ir(211) with NH3, in which the metal's precursor changes", "Thermal ALD on Ir(211) from IrF6, in which the co-reactant changes", "Thermal ALD from IrF6 and NH3, in which the film or its face changes"], "conditions": "IrF6 at 10 Pa for 2 s, then NH3 at 100 Pa for 10 s, each followed by 5 s in vacuum.", "method": {"slab": "The slab was cut from the crystal at rev-vdW-DF2's lattice (a = 3.859 Å), and is 8.5 Å thick, with its lowest 50% of atoms held. It has (111) terraces three atoms wide, between (100) steps.", "dft": "Plane-wave PAW DFT in our DFT code. Each adsorbed fragment and each step was calculated alone on a slab about 11 to 14 Å wide. Learned potentials proposed poses and paths, and rev-vdW-DF2 gave the structures and the adsorbates' harmonic vibrations. r²SCAN+rVV10, optB88-vdW and RPBE are single points on those. optB88-vdW is close kin to rev-vdW-DF2, so their agreement shows little. RPBE has no dispersion, and can leave a molecule unbound on those structures, which acts as a false barrier to its landing, so its kinetics means little for bulky precursors.", "network": "The steps were listed by rule: the loss of each ligand, the scissions of small fragments, chosen transfers of H and of ligands, and the ways to volatile products. A step outside that list may be faster. A metal complex or silane that any of our cycles doses is taken only in the pose in which it lands, even where a step makes it on the face. Some have a form that is lower by 0.2 to about 2 eV, so such a step can be far too slow.", "rates": "Harmonic transition-state theory, on the adsorbates' own modes less a saddle's lowest, with those under 50 cm⁻¹ raised to that, and ideal gases with their full entropy. There's no tunnelling, and equivalent paths count once. Diffusion and a molecule's landing in its adsorbed state are assumed to have no barrier. An atom joins or leaves a solid, with no barrier, as a bare adatom. On a flat face a lone one usually lies well above the solid, so the last ligand may leave more easily at a real step or island. A metal atom can also do so with one of the face's O, as at a kink, and in a further run with one halogen. Either can give etching, which may or may not be real. Where DFT's layers of a compound film's own elements, or of Al or Zn, gather into islands, atoms also pass straight between those and the solids, which can speed etching as well as growth, though a step's values are a lone adatom's. Other atoms first have to leave theirs.", "simulation": "Our own mean-field rate equations, with 15 sites a nm² and nothing fitted to measurements, ran from the clean face for up to 100 cycles. Residues can go on building up for thousands, so even a growth that isn't marked as still changing may later fall, or stop. By-products never return, one with a metal, Si or B but no C or H leaves no faster than its vapour pressure in that functional allows (where it isn't also a reactant, and the calculated solids and 100 Pa of O2 can make it up; RPBE's is often many powers of ten above the others', and can give false etching), and the face keeps its structure. In a cycle, residues stay on top and block the face, and a solid that their chemical potentials favour is only noted. The precursor was also run by itself, on the steps that all its cycles on this face share, and once more with its metal's carbides, nitrides, oxides and phosphides free to grow and one atomic layer of the film within reach. Any carbon of its own can also become graphite, with no barrier, in a third such run, and in no other. In those three its own O, and its N except on a nitride, are crowded as its other fragments are. No other solid has a surface of its own, so the model can miss the growth of an oxide that ends a real window. The cycles ended sooner only where they repeated exactly, or were very slow to integrate. Any others are marked as still changing if their deposit varied by over 5% plus 0.005 atoms a nm² in the last 30, unless they swing. A swing's mean can depend on the time steps. Bare foreign adatoms that are under 1e-20 a site name no solid, unless the face also holds islands of them, or bare carbon chains.", "crowding": "A fragment's binding weakens as in DFT's layers of it, or of one with the same two or more atoms other than H, and steeply beyond the densest, which a small cell can make too sharp for a large ligand. Any other, and NH3, is raised by the layer's spreading pressure times its van der Waals footprint, and if it's volatile by at most its binding. Any attraction in DFT's layers is left out, unless single atoms gather into islands. A gas with a calculated vapour pressure counts as volatile above 1e-4 Pa, a sharp switch that can itself start or stop the growth. Only this cycle's own layers lend their curves, so another cycle on this face may crowd the same fragment differently. A molecule that may lie on top of the layer takes almost no room, so one that evaporates slowly can pile up past a layer. A metal complex's saddle is raised as its reactants are, and any other by the mean of its two sides. There are no hydrogen bonds between unlike species, so NH3 and H2O are hindered too much. In 5678 of our rev-vdW-DF2 calculations of a fragment or a saddle in a layer of another, made after this rule was chosen, the mean rise was 0.52 eV, and 0.80 eV by this rule, whose mean error was 0.50 eV (77% of the rises' mean size). 40% of those layers were of O, CO, Cl or F, and 75% on pure metals. A full layer can jam, since a step's products need their whole size in it, which can give a false lack of growth. Growth can be very sensitive to those sizes: making one residue 7% smaller cut one cycle's a hundredfold, and giving fragments that differ only in H their own sizes, in place of one, moved some onsets by over 200 K, in several functionals alike. The model also assumes that H crowds only H, that bare metal atoms crowd only each other, that a co-reactant's own O, N, halogen, Si, B, Al or Zn species crowd only each other (but for O beside a halide or oxide precursor), and that all the rest crowd each other. In DFT's layers those groups do crowd each other. The assumption stands in for a real layer's defects and for reactions on top of it, so the groups' amounts can add up to more than a real face holds. One further run has a single group."}, "checks_against_measurements": ["This model missed our pass mark against published processes (70% of each outcome right, and temperatures within 50 K, better than guessing their median and 75% in order). So did an earlier version, whose cases guided its changes. It ran at its own doses, on flat faces, and is fitted to no case, but wasn't built blind to any. Growth counted, self-limited or not, at any temperature that the paper tried, unless one foreign solid stayed favoured. The figures are rev-vdW-DF2's. Its new cases are too few for a pass. Of 6 processes that grew the metal, it grew it in 3, but all of those are just old cases with one more dose. In 6 that grew an oxide or a nitride, it grew no metal, but nothing else either. For 7 precursors, its temperatures of decomposition were a mean 219 K from the published ones (42% of the absolute temperature; +162 K with its sign), or 120 K (23%; +40 K) if their carbon can become graphite, against 85 K for guessing their median. Many of the published ones are only upper bounds, and one is disputed. On the old cases, which are no test of the changes, it grew the metal in 19 of the 24 that did (RPBE in 4, and rev-vdW-DF2 in 2 if every adsorbate crowds every other), and wrongly in 3 of the 11 that didn't. It was off by 78 K (16%; +58 K) in 18 lowest reported temperatures of growth, against 47 K for guessing, and by 267 K (50%; +255 K) in 8 of decomposition, or 126 K (24%; +37 K) with graphite, against 86 K. Temperatures outside 50 to 650 °C count as those ends, and without graphite 9 of the 15 precursors didn't decompose below 650 °C. Most of the processes that grew the metal burn the ligands of Ru, Rh or Ir, and none confirms the model's growth from a chloride, or of a silicide or an aluminide.", "Against the tabulated enthalpies of 26 whole reactions of 12 precursors (halides, carbonyls and RuO₄), for each molecule of precursor, the mean absolute error was 1.57 eV (47% of the mean size) in rev-vdW-DF2, 1.59 (47%) in r²SCAN+rVV10, 1.94 (57%) in optB88-vdW and 1.76 (52%) in RPBE. Every one was too far uphill in every method, so the methods' spread doesn't show this error. VASP repeated three of them in all but RPBE, and was a further 0.05 to 0.36 eV uphill (2% to 13% of the error). In rev-vdW-DF2, 93 differences between them of over 0.3 eV (5.1 on average) were 15% off, and 95% had the right sign. So rev-vdW-DF2 missed our pass mark (0.5 eV and 15%). For 3 that burn two precursors' ligands, the mean absolute error was 5.53 eV (8.9% of the mean size) in rev-vdW-DF2, 4.46 (7.1%) in r²SCAN+rVV10, 5.67 (9.1%) in optB88-vdW and 4.88 (7.8%) in RPBE. So rev-vdW-DF2 missed our pass mark (the same).", "Against 15 barriers of small molecules on Ru, Rh, Ir and NiAl, derived from measurements (three are those of functionals that match molecular beams, one of them RPBE), the mean absolute error was 0.41 eV (46% of the mean size) in rev-vdW-DF2, 0.50 (55%) in r²SCAN+rVV10, 0.35 (39%) in optB88-vdW and 0.16 (18%) in RPBE. On average rev-vdW-DF2 put the 7 from the gas 0.56 eV (77%) too low, the 5 splittings on the surface 0.29 eV (31%) too low and the 3 recombinations 0.28 eV (22%) too high. In rev-vdW-DF2, 29 differences between them of over 0.2 eV (0.87 on average) were 58% off, and 86% had the right sign. So rev-vdW-DF2 missed our pass mark (0.2 eV and 25%, with differences under 50% off and 85% right in sign). RPBE met it. Trends between faces are barely tested. No measured case had a halogen, a precursor or a large ligand, or was on Mo or a silicide.", "Against 9 binding energies of H, O and small molecules on Ru, Rh and Ir, derived from measurements, the mean absolute error was 0.33 eV (29% of the mean size) in rev-vdW-DF2, 0.49 (43%) in r²SCAN+rVV10, 0.33 (29%) in optB88-vdW and 0.29 (25%) in RPBE. In rev-vdW-DF2, all of them were too strong. RPBE's error is mostly that of NH₃ and two alkanes, which it binds too weakly or not at all. In rev-vdW-DF2, 7 differences between them of over 0.2 eV (0.61 on average) were 25% off, and 100% had the right sign. So rev-vdW-DF2 missed our pass mark (0.2 eV and 25%, with differences under 50% off and 85% right in sign). Trends between faces are barely tested. No measured case had a halogen, a precursor or a large ligand, or was on Mo or a compound."], "this_network": {"fragments": 22, "steps": {"with a saddle": 26, "with no saddle on their lowest proposed path": 3, "with an estimated top": 1, "dropped, since a fragment of theirs falls apart by itself": 1}, "layers": 6}, "how_steps_are_given": "Each functional's list is the reaction energy and the barrier (electronic, in eV), and log10 of the rate constant per second at 200, 300 and 400 °C. All are for the bare face, and count from reactants that lie apart, so crowding changes them. A rate is the constant times each reactant's coverage, and a landing's is for one site at its dose's pressure. The bonds and the prefactor are rev-vdW-DF2's, and the prefactor goes with the electronic barrier at 300 °C. The lists of fastest steps rank only scissions, chosen transfers and desorption, and not additions or most other reverse steps, which may be faster.", "cycle": {"simulation": "rev-vdW-DF2's at 175 °C", "outcome": "self-limited growth", "its last cycle's balance for each Ir atom, to two figures, without traces but with side reactions, which an endless supply of gas can make huge": "20 IrF6(g) + 34 NH3(g) → Ir(s) + 19 IrF4(g) + 29 H2(g) + 17 N2(g) + 45 HF(g)", "doubt": "For its gases to leave at 175 °C, the model's crowding has to weaken their binding: IrF4's by at least 1.6 eV. On a real face they may stay, or react in another way.", "route": "One closed route along that cycle's net flows, for one unit of Ir. Others run beside it, so its net reaction needn't be the balance.", "net": {"reaction": "IrF6(g) + 2 NH3(g) → Ir(s) + N2(g) + 6 HF(g)", "electronic energy, and free energy at 200, 300 and 400 °C with each gas at 1 bar, in eV": {"rev-vdW-DF2": [-4.3, -7.21, -7.77, -8.32], "r²SCAN+rVV10": [-3.91, -6.82, -7.38, -7.93], "optB88-vdW": [-4.04, -6.95, -7.51, -8.07], "RPBE": [-4.35, -7.26, -7.82, -8.37]}, "agreement": "The functionals agree on the sign at 300 °C, where they differ by up to 0.44 eV, or 6% of its mean size.", "by_other_methods": {"about": "Enthalpy at 298 K, partly from measurement. The gases and the solid's free atoms are in each method, in Gaussians, with rev-vdW-DF2's vibrations. The atoms condense by their elements' measured enthalpies of sublimation (CRC Handbook, 2000), and a compound forms from its elements in rev-vdW-DF2. It has no spin–orbit coupling, whose lowering of a heavy atom would put deposition further downhill. No rate or simulation uses it. Against the tabulated enthalpies of 12 reductions of gaseous halides and oxides by H₂, the mean absolute error was 0.46 eV (20% of the mean size) in ωB97M-V, 0.55 (23%) in ωB97M(2) and 0.35 (15%) in CCSD(T). So ωB97M-V missed our pass mark (0.5 eV and 15%). On the 26 reactions by which the slabs' methods were checked, the mean absolute error was 0.72 eV (21% of the mean size) in ωB97M-V, 0.85 (25%) in ωB97M(2) and 0.32 (9.4%) in CCSD(T). On the 3 that burn ligands, the mean absolute error was 1.68 eV (2.7% of the mean size) in ωB97M-V, 1.68 (2.7%) in ωB97M(2) and 0.32 (2.1%) in CCSD(T) (on the 1 that gave a value). No scored case had Rh or Ir.", "enthalpy_at_25_°C_eV": {"CCSD(T)": -6.92, "ωB97M-V": -6.31, "ωB97M(2)": -6.04}}}, "doses": [{"dose": "IrF6", "sum": "IrF6(g) → Ir(s) + 6 F*", "steps": [{"step": "IrF6(g) → IrF6*", "rev-vdW-DF2": [-2.92, 0.0, 3.7, 3.6, 3.6], "r²SCAN+rVV10": [-3.47, 0.0, 3.7, 3.6, 3.6], "optB88-vdW": [-3.07, 0.0, 3.7, 3.6, 3.6], "RPBE": [-1.76, 0.0, 3.7, 3.6, 3.6]}, {"step": "IrF6* → IrF5* + F*", "rev-vdW-DF2": [-1.56, 0.0, 12.4, 12.4, 12.4], "r²SCAN+rVV10": [-1.84, 0.0, 12.8, 12.7, 12.7], "optB88-vdW": [-1.53, 0.0, 12.5, 12.4, 12.4], "RPBE": [-1.09, 0.03, 12.0, 12.1, 12.1], "bonds_at_the_saddle": "Ir–F 2.19 Å", "log10_prefactor": 12.4}, {"step": "IrF5* → IrF4* + F*", "rev-vdW-DF2": [-0.74, 0.13, 11.6, 11.8, 12.0], "r²SCAN+rVV10": [-0.54, 0.23, 10.6, 11.0, 11.3], "optB88-vdW": [-0.77, 0.13, 11.7, 11.9, 12.1], "RPBE": [-1.2, 0.16, 11.3, 11.6, 11.8], "bonds_at_the_saddle": "Ir–F 2.46 Å", "log10_prefactor": 13.0}, {"step": "IrF4* → IrF3* + F*", "note": "Its lowest proposed path had no saddle. Any further barrier is the height of a pose on that path over the lowest one.", "rev-vdW-DF2": [-0.87, 0.0, 13.0, 13.1, 13.1], "r²SCAN+rVV10": [-1.01, 0.0, 13.0, 13.1, 13.1], "optB88-vdW": [-0.76, 0.0, 13.0, 13.1, 13.1], "RPBE": [-0.46, 0.07, 11.7, 11.8, 11.9], "log10_prefactor": 13.1}, {"step": "IrF3* → IrF2* + F*", "note": "Its lowest proposed path had no saddle. Any further barrier is the height of a pose on that path over the lowest one.", "rev-vdW-DF2": [-1.14, 0.0, 13.0, 13.1, 13.1], "r²SCAN+rVV10": [-1.22, 0.0, 13.0, 13.1, 13.1], "optB88-vdW": [-1.09, 0.0, 13.0, 13.1, 13.1], "RPBE": [-1.24, 0.0, 13.0, 13.1, 13.1], "log10_prefactor": 13.1}, {"step": "IrF2* → IrF* + F*", "note": "Its lowest proposed path had no saddle. Any further barrier is the height of a pose on that path over the lowest one.", "rev-vdW-DF2": [-0.81, 0.06, 12.8, 13.0, 13.1], "r²SCAN+rVV10": [-0.77, 0.19, 11.4, 11.8, 12.1], "optB88-vdW": [-0.79, 0.05, 12.9, 13.1, 13.1], "RPBE": [-0.89, 0.0, 13.0, 13.1, 13.1], "log10_prefactor": 13.5}, {"step": "IrF* → Ir* + F*", "rev-vdW-DF2": [0.41, 0.82, 3.8, 5.3, 6.3], "r²SCAN+rVV10": [0.34, 0.81, 3.9, 5.4, 6.4], "optB88-vdW": [0.38, 0.8, 4.0, 5.5, 6.5], "RPBE": [0.52, 0.88, 3.1, 4.8, 5.9], "bonds_at_the_saddle": "Ir–F 2.77 Å", "log10_prefactor": 12.5}, {"step": "Ir* → Ir(s)", "reaction_energy_eV": {"rev-vdW-DF2": -0.52, "r²SCAN+rVV10": -0.51, "optB88-vdW": -0.49, "RPBE": -0.47}}]}, {"dose": "NH3", "sum": "2 NH3(g) + 6 F* → N2(g) + 6 HF(g)", "steps": [{"step": "NH3(g) → NH3*", "times": "2", "rev-vdW-DF2": [-1.46, 0.0, 5.3, 5.2, 5.2], "r²SCAN+rVV10": [-1.63, 0.0, 5.3, 5.2, 5.2], "optB88-vdW": [-1.43, 0.0, 5.3, 5.2, 5.2], "RPBE": [-0.95, 0.0, 5.3, 5.2, 5.2]}, {"step": "NH3* + F* → NH2* + HF*", "times": "4", "rev-vdW-DF2": [0.24, 0.8, 5.0, 6.4, 7.3], "r²SCAN+rVV10": [0.34, 0.91, 3.9, 5.5, 6.6], "optB88-vdW": [0.28, 0.83, 4.8, 6.2, 7.1], "RPBE": [0.2, 0.72, 5.9, 7.1, 8.0], "bonds_at_the_saddle": "N–H 1.84 Å, H–F 0.98 Å", "log10_prefactor": 13.4}, {"step": "2 NH2* → NH3* + NH*", "times": "2", "rev-vdW-DF2": [0.72, 1.51, -2.2, 0.4, 2.2], "r²SCAN+rVV10": [0.78, 1.62, -3.3, -0.5, 1.4], "optB88-vdW": [0.71, 1.51, -2.1, 0.4, 2.3], "RPBE": [0.67, 1.59, -2.9, -0.2, 1.7], "bonds_at_the_saddle": "N–H 1.24 Å, H–N 1.38 Å", "log10_prefactor": 13.7}, {"step": "NH* → H* + N*", "times": "2", "rev-vdW-DF2": [-0.14, 1.17, 2.2, 4.1, 5.4], "r²SCAN+rVV10": [-0.24, 1.15, 2.4, 4.2, 5.5], "optB88-vdW": [-0.11, 1.23, 1.5, 3.5, 4.9], "RPBE": [-0.13, 1.27, 1.0, 3.1, 4.6], "bonds_at_the_saddle": "N–H 1.41 Å", "log10_prefactor": 14.3}, {"step": "F* + H* → HF*", "times": "2", "rev-vdW-DF2": [0.85, 1.17, 1.5, 3.6, 5.1], "r²SCAN+rVV10": [1.05, 1.37, -0.6, 1.9, 3.6], "optB88-vdW": [0.84, 1.18, 1.4, 3.5, 5.0], "RPBE": [0.73, 1.1, 2.2, 4.2, 5.6], "bonds_at_the_saddle": "F–H 1.25 Å", "log10_prefactor": 13.9}, {"step": "HF* → HF(g)", "times": "6", "rev-vdW-DF2": [0.28, 0.28, 11.3, 11.7, 12.0], "r²SCAN+rVV10": [0.39, 0.39, 10.1, 10.7, 11.1], "optB88-vdW": [0.29, 0.29, 11.2, 11.6, 11.9], "RPBE": [0.02, 0.02, 13.0, 13.1, 13.1], "log10_prefactor": 14.2}, {"step": "2 N* → N2*", "rev-vdW-DF2": [0.3, 1.8, -6.4, -3.1, -0.7], "r²SCAN+rVV10": [0.4, 1.9, -7.5, -4.0, -1.5], "optB88-vdW": [0.25, 1.87, -7.2, -3.7, -1.3], "RPBE": [0.05, 2.07, -9.3, -5.5, -2.8], "bonds_at_the_saddle": "N–N 1.75 Å", "log10_prefactor": 12.7}, {"step": "N2* → N2(g)", "rev-vdW-DF2": [0.99, 0.99, 5.4, 7.0, 8.2], "r²SCAN+rVV10": [1.13, 1.13, 3.8, 5.8, 7.1], "optB88-vdW": [0.95, 0.95, 5.7, 7.3, 8.5], "RPBE": [0.62, 0.62, 9.3, 10.2, 10.9], "log10_prefactor": 15.7}]}]}, "competing_reactions": {"fastest_steps_of_each_reactant_and_ligand": {"IrF6*": [{"step": "IrF6* → IrF5* + F*", "values": "as above"}, {"step": "IrF6* + H* → IrF5* + HF*", "note": "Its top isn't a converged saddle, but is held where a learned potential's was.", "rev-vdW-DF2": [-0.71, 4.1, 5.9, 7.3], "r²SCAN+rVV10": [-0.79, 1.19, 2.8, 4.8, 6.3], "optB88-vdW": [-0.68, 1.09, 3.8, 5.7, 7.1], "RPBE": [-0.37, 1.34, 1.1, 3.5, 5.1], "log10_prefactor": 15.3}, {"step": "IrF6* → IrF6(g)", "rev-vdW-DF2": [2.92, 2.92, -14.2, -8.9, -5.2], "r²SCAN+rVV10": [3.47, 3.47, -20.0, -13.7, -9.3], "optB88-vdW": [3.07, 3.07, -15.7, -10.2, -6.3], "RPBE": [1.76, 1.76, -1.8, 1.3, 3.5], "log10_prefactor": 16.8}], "NH3*": [{"step": "NH3* + F* → NH2* + HF*", "values": "as above"}, {"step": "NH3* → NH2* + H*", "rev-vdW-DF2": [-0.61, 0.92, 4.3, 5.8, 6.8], "r²SCAN+rVV10": [-0.71, 0.9, 4.5, 5.9, 6.9], "optB88-vdW": [-0.57, 0.96, 3.8, 5.3, 6.4], "RPBE": [-0.53, 0.99, 3.5, 5.1, 6.2], "bonds_at_the_saddle": "N–H 1.37 Å", "log10_prefactor": 13.8}, {"step": "NH3* + NH* → 2 NH2*", "rev-vdW-DF2": [-0.72, 0.8, 4.1, 5.4, 6.2], "r²SCAN+rVV10": [-0.78, 0.85, 3.6, 4.9, 5.9], "optB88-vdW": [-0.71, 0.8, 4.1, 5.3, 6.2], "RPBE": [-0.67, 0.92, 2.8, 4.3, 5.4], "bonds_at_the_saddle": "N–H 1.24 Å, H–N 1.38 Å", "log10_prefactor": 12.4}, {"step": "NH3* → NH3(g)", "rev-vdW-DF2": [1.46, 1.46, 1.0, 3.4, 5.1], "r²SCAN+rVV10": [1.63, 1.63, -0.8, 2.0, 3.9], "optB88-vdW": [1.43, 1.43, 1.3, 3.7, 5.4], "RPBE": [0.95, 0.95, 6.4, 7.9, 9.0], "log10_prefactor": 16.3}]}, "the_precursor_alone": {"about": "One dose and purge of the precursor on the clean face at 400 °C, in rev-vdW-DF2's simulation.", "gases_given_off_less_taken_up_per_nm2": {"IrF4(g)": 55000, "IrF6(g)": -37000, "IrF5(g)": 0.52}, "left_on_each_nm2": {"F*": 6.5, "IrF*": 1.5, "IrF2*": 0.18}, "doubt": "For its gases to leave at 400 °C, the model's crowding has to weaken their binding: IrF5's by at least 1.7 eV. On a real face they may stay, or react in another way.", "one_of_its_routes": "1/2 Ir(s) + IrF6(g) → 3/2 IrF4(g)", "steps": [{"step": "IrF6(g) → IrF6*", "values": "as above"}, {"step": "IrF6* → IrF5* + F*", "values": "as above"}, {"step": "IrF5* → IrF4* + F*", "values": "as above"}, {"step": "IrF4* → IrF4(g)", "times": "3/2", "rev-vdW-DF2": [3.29, 3.29, -17.4, -11.4, -7.3], "r²SCAN+rVV10": [3.53, 3.53, -19.9, -13.5, -9.0], "optB88-vdW": [3.38, 3.38, -18.3, -12.2, -7.9], "RPBE": [2.24, 2.24, -6.2, -2.2, 0.6], "log10_prefactor": 17.6}, {"step": "Ir(s) → Ir*", "times": "1/2", "reaction_energy_eV": {"rev-vdW-DF2": 0.52, "r²SCAN+rVV10": 0.51, "optB88-vdW": 0.49, "RPBE": 0.47}}, {"step": "Ir* + F* → IrF*", "times": "1/2", "rev-vdW-DF2": [-0.41, 0.42, 8.4, 9.2, 9.7], "r²SCAN+rVV10": [-0.34, 0.47, 7.8, 8.7, 9.3], "optB88-vdW": [-0.38, 0.41, 8.4, 9.2, 9.7], "RPBE": [-0.52, 0.36, 8.9, 9.6, 10.1], "bonds_at_the_saddle": "Ir–F 2.77 Å", "log10_prefactor": 12.8}, {"step": "IrF* + F* → IrF2*", "times": "1/2", "note": "Its lowest proposed path had no saddle. Any further barrier is the height of a pose on that path over the lowest one.", "rev-vdW-DF2": [0.81, 0.87, 3.9, 5.6, 6.8], "r²SCAN+rVV10": [0.77, 0.97, 2.9, 4.8, 6.1], "optB88-vdW": [0.79, 0.84, 4.2, 5.8, 6.9], "RPBE": [0.89, 0.89, 3.3, 5.0, 6.3], "log10_prefactor": 13.3}, {"step": "IrF2* + F* → IrF3*", "times": "1/2", "note": "Its lowest proposed path had no saddle. Any further barrier is the height of a pose on that path over the lowest one.", "rev-vdW-DF2": [1.14, 1.14, 0.5, 2.7, 4.3], "r²SCAN+rVV10": [1.22, 1.22, -0.4, 2.0, 3.6], "optB88-vdW": [1.09, 1.09, 1.1, 3.2, 4.7], "RPBE": [1.24, 1.24, -0.6, 1.8, 3.5], "log10_prefactor": 12.7}, {"step": "IrF3* + F* → IrF4*", "times": "1/2", "note": "Its lowest proposed path had no saddle. Any further barrier is the height of a pose on that path over the lowest one.", "rev-vdW-DF2": [0.87, 0.87, 3.6, 5.3, 6.5], "r²SCAN+rVV10": [1.01, 1.01, 2.0, 4.0, 5.4], "optB88-vdW": [0.76, 0.76, 4.7, 6.2, 7.3], "RPBE": [0.46, 0.53, 6.6, 7.6, 8.3], "log10_prefactor": 12.9}]}, "by_thermodynamics": {"about": "Each reactant's most favourable overall reaction by itself or with the film, whatever its rate, among the calculated solids and this network's gases, by rev-vdW-DF2's free energy at 300 °C.", "IrF6": "none", "NH3": {"reaction": "NH3(g) → 3/2 H2(g) + 1/2 N2(g)", "electronic energy, and free energy at 200, 300 and 400 °C with each gas at 1 bar, in eV": {"rev-vdW-DF2": [0.84, -0.01, -0.12, -0.24], "r²SCAN+rVV10": [0.99, 0.14, 0.03, -0.09], "optB88-vdW": [0.77, -0.08, -0.19, -0.31], "RPBE": [0.8, -0.05, -0.16, -0.28]}, "agreement": "The functionals disagree on the sign at 300 °C, where they differ by up to 0.22 eV, or 176% of its mean size."}}, "decomposition_in_the_gas": {"method": "Single points in Gaussian bases in our DFT code, on PBE0-D3(BJ) structures, for the single steps that a search with the learned potential OrbMol-v2 found likeliest. Saddles have transition-state theory's rates, and bonds that break without one a ceiling, from rejoining at every collision. The rates are for 10 Pa of the vapour in 100 Pa of N2, and are forward ones alone, so less is lost where the products rejoin. Surfaces, chains and routes of several steps aren't counted, and can be far faster. Against 5 measured rates of silanes' and aluminium alkyls' eliminations at high pressure, the rates were off by a mean factor of 18.1 in ωB97M-V, 19.8 in PBE0-D3(BJ) and 86.0 in r²SCAN-D4. As free-energy barriers, in ωB97M-V, 8 differences between them of over 0.2 eV (0.68 on average) were 29% off, and 100% had the right sign. So ωB97M-V missed our pass mark (tenfold, with differences under 50% off and 85% right in sign). No transition metal's rate was checked, nor the slowing at low pressure. These rates aren't in the simulation.", "IrF6": {"fastest_at_400_°C": "IrF6 → IrF5 + F", "log10 of a ceiling on the calculated channels' forward rate per second at 200, 300 and 400 °C": {"ωB97M-V": [-12.5, -7.4, -4.0], "PBE0-D3(BJ)": [-14.9, -9.2, -5.4], "r²SCAN-D4": [-21.1, -14.2, -9.4], "ωB97M(2)": [-13.8, -8.3, -4.7], "CCSD(T)": [-13.4, -8.0, -4.5]}}, "NH3": {"fastest_at_400_°C": "NH3 → NH2 + H", "log10 of a ceiling on the calculated channels' forward rate per second at 200, 300 and 400 °C": {"ωB97M-V": [-38.2, -29.6, -23.6], "PBE0-D3(BJ)": [-36.8, -28.6, -22.7], "r²SCAN-D4": [-36.3, -28.1, -22.3], "ωB97M(2)": [-38.4, -29.8, -23.8], "CCSD(T)": [-37.9, -29.4, -23.5]}}}}, "simulated_growth": {"about": "Simulated every 25 °C. Growth is the metal's atoms a nm² in the last cycle, and counts from 0.15. It's unlimited, as in chemical vapour deposition, if it's over 30 or if a dose of the precursor by itself still deposits over a quarter as much after 200 to 1,900 s of it, on the shared steps, which lack any traps or routes that this cycle's add. That deposit may then still be changing, by tenfold or more. What one reactant deposits otherwise is named at about that share, and etching is a net loss of the metal. Such rates assume an endless supply of gas. Self-limited growth needn't be saturated, since the cycle may clear the residues that stop a reactant by itself. A window is where growth is self-limited, the metal's share of the deposit is within 9 at.% of the film's, the precursor doesn't go on depositing with its residues, and no foreign solid is named. One is named only if it's favoured at the end of every dose (in unlimited growth, of the precursor's), among the elements and the incomplete set of compounds, nearly all binary, that were calculated. The face also has to hold over one atom a nm² of each of its foreign elements, even if only in whole ligands, so a solid may be favoured within a window too. Of several, the one that gains most for each of its atoms is named, though another may be more stable. All four functionals put every checked deposition from a halide, a carbonyl or RuO4 too far uphill, by about half of its enthalpy's mean size, so a lack of growth, or etching, may be false even where they agree.", "doubt": "In the model all sites are alike, and each fragment and top has the best place that was found, so on this face every site can act as the step's edge, and the terraces have no paths of their own. Whether rev-vdW-DF2 has a window rests on which adsorbates are assumed to crowd each other.", "rev-vdW-DF2": {"outcomes": {"50 °C": "no growth of Ir", "75 to 100 °C": "etching", "125 to 150 °C": "no growth of Ir", "175 °C": "self-limited growth", "200 to 650 °C": "etching"}, "°C": [100, 150, 200, 250, 300, 350, 400], "Ir in a cycle": [-0.19, 0.078, -45, -510, -2400, -7700, -18000], "Ir from the precursor alone": [0, 0, -47, -510, -2400, -7700, -18000], "at_150_°C_where_the_cycles_give_no_growth": {"left_on_each_nm2": {"H*": 5.5, "NH2*": 2.3, "N*": 0.64, "NH*": 0.057}}}, "r²SCAN+rVV10": {"outcomes": {"50 to 75 °C": "no growth of Ir", "100 to 125 °C": "etching", "150 °C": "no growth of Ir", "175 to 250 °C": "etching", "275 °C": "no growth of Ir", "300 °C": "self-limited growth", "325 to 650 °C": "etching"}, "°C": [100, 150, 200, 250, 300, 350, 400], "Ir in a cycle": [-4.2, -0.15, -0.88, -1.1, 0.93, -0.4, -36000], "Ir from the precursor alone": [0, 0, 0, 0, 0, -2.2, -36000], "at_275_°C_where_the_cycles_give_no_growth": {"left_on_each_nm2": {"H*": 5.0, "N*": 2.6}, "most_limiting_step": "IrF2* + H* → IrF* + HF*, in the dose and purge of IrF6. Its barrier on the bare face is 0.89 eV. Made ten times faster both ways, it raises the growth a few cycles later from 0.014 to 0.56, the most of 23 tried that pile up no residue. Over the last 20 of 200 more cycles the mean growth is 0.56 with that haste, and 0.014 without."}}, "optB88-vdW": {"outcomes": {"50 °C": "no growth of Ir", "75 to 650 °C": "etching"}, "°C": [100, 150, 200, 250, 300, 350, 400], "Ir in a cycle": [-3.4, -1.0, -5.0, -1200, -9300, -25000, -40000], "Ir from the precursor alone": [0, 0, -4.5, -1200, -9300, -25000, -40000], "at_50_°C_where_the_cycles_give_no_growth": {"left_on_each_nm2": {"F*": 16, "NH*": 9.7, "NH2*": 1.3}}}, "RPBE": {"outcomes": {"50 to 650 °C": "etching"}, "°C": [100, 150, 200, 250, 300, 350, 400], "Ir in a cycle": [-450, -9000, -5400, -4700, -4500, -4500, -4400], "Ir from the precursor alone": [-450, -9000, -5400, -4700, -4500, -4500, -4400]}, "rev-vdW-DF2, if every adsorbate crowds every other": {"50 to 125 °C": "no growth of Ir", "150 to 650 °C": "etching"}, "rev-vdW-DF2, if a metal atom can join or leave the film with one halogen, as at a kink": {"50 °C": "no growth of Ir", "75 to 100 °C": "self-limited growth", "125 to 650 °C": "etching"}}, "one_simulated_cycle": {"about": "Cycle 3 of rev-vdW-DF2's simulation at 175 °C, on each nm². Only the largest amounts are given.", "doses": [{"dose": "IrF6", "gases_given_off_less_taken_up": {"IrF6(g)": -7.8, "IrF4(g)": 7.4, "HF(g)": 6.3}, "left_after_its_purge": {"F*": 11, "N*": 2.9, "IrF2*": 0.096}}, {"dose": "NH3", "gases_given_off_less_taken_up": {"NH3(g)": -13, "H2(g)": 11, "HF(g)": 11, "N2(g)": 6.5}, "left_after_its_purge": {"H*": 5.5, "N*": 2.5, "NH2*": 0.38}}]}, "simulated_window_up_to_400_°C": {"rev-vdW-DF2": "175 °C", "r²SCAN+rVV10": "300 °C", "optB88-vdW": "none", "RPBE": "none", "agreement": "The functionals disagree on whether there is one.", "rev-vdW-DF2, if every adsorbate crowds every other": "none", "rev-vdW-DF2, if a metal atom can join or leave the film with one halogen, as at a kink": "75 to 100 °C", "caveat": "Within rev-vdW-DF2's window, a long dose of the precursor by itself favours solid IrF3. It might go on decomposing on that solid, which the model can't show, so a real window may end far lower."}}